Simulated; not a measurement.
{"formula": "Sc3Ni2Ge3", "space_group": "Cmcm", "property": "electric field gradients and quadrupole couplings", "method": {"name": "r²SCAN", "program": "our DFT code", "known_error": "In our tests on 74 crystals, 83 quadrupole couplings of various elements lay typically 10% from the measured ones, and within 25% four times in five, though small ones can be far off."}, "notes": ["The gradients are for atoms at rest. Vzz is the tensor's principal value of largest size. A coupling is the size of eQVzz/h, for the isotope's tabulated quadrupole moment Q (Stone, IAEA, INDC(NDS)-0833, 2021). A site's number counts its element's sites in the structure's order.", "The gradient at Ni is less sure than the known error says. In our repeats of gradients over 0.3 × 10²¹ V/m² that passed our other checks, our DFT code's and VASP's sizes differed by over a quarter at 17 of 48 sites of Ni and 12 of 44 of Ir, against 4% of all others."], "caution": "Some of these results are doubtful; see the notes after them.", "structure": {"cell": {"a": 4.03, "b": 9.775, "c": 13.322}, "sites": [["Sc", "4c", 0, 0.1416, 0.25], ["Sc", "8f", 0, 0.4157, 0.1102], ["Ni", "8f", 0, 0.294, 0.6005], ["Ge", "4c", 0, 0.8461, 0.25], ["Ge", "8f", 0, 0.121, 0.0393]], "relaxed_in": "r²SCAN", "starting_structure": "a calculated one from the Open Quantum Materials Database"}, "values": {"sites": {"Sc1": {"Vzz_1e21_V_per_m2": -2.07, "asymmetry": 0.11, "Vzz_axis": "along c (towards a neighbouring Ge)", "isotope": "45Sc", "quadrupole_coupling_size_MHz": 11.0, "highest_NQR_line_MHz": 2.35}, "Sc2": {"Vzz_1e21_V_per_m2": 0.84, "asymmetry": 0.89, "Vzz_axis": "towards a neighbouring Ni", "isotope": "45Sc", "quadrupole_coupling_size_MHz": 4.49, "highest_NQR_line_MHz": 0.88}, "Ni": {"Vzz_1e21_V_per_m2": 2.38, "asymmetry": 0.87, "isotope": "61Ni", "quadrupole_coupling_size_MHz": 9.3, "highest_NQR_line_MHz": 5.2}, "Ge1": {"Vzz_1e21_V_per_m2": 2.3, "asymmetry": 0.44, "isotope": "73Ge", "quadrupole_coupling_size_MHz": 10.9, "highest_NQR_line_MHz": 1.79}, "Ge2": {"Vzz_1e21_V_per_m2": 10.5, "asymmetry": 0.39, "isotope": "73Ge", "quadrupole_coupling_size_MHz": 50.0, "highest_NQR_line_MHz": 8.23}}}, "ground_state": {"method": "r²SCAN", "program": "our DFT code", "energy_above_hull_meV_per_atom": 4, "magnetic_order": "none"}, "notes_on_the_results": {"notes": ["At Ni, Ge1 and Ge2, a coarser mesh of k-points may change the gradient by up to a quarter, or by 0.04 × 10²¹ V/m² where it is small.", "Where the asymmetry is near 1, Vzz's sign and axis say little."]}, "run_times": {"this_property": ["Our DFT code, r²SCAN single point with electric field gradients, 2 runs (16 atoms): 20 s (384 k-points) and 28 s (768 k-points) on 16 vCPUs (AMD EPYC)."]}}